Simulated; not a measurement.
{"formula": "C5H9N2NaO6", "space_group": "P-1", "property": "band gap", "method": {"name": "HSE06, without phonons or spin–orbit coupling, but for the values that name the coupling", "program": "dft", "known_error": "In our tests on 150 semiconductors to which it gave 1 to 4 eV, HSE06 missed the measured gap by 0.3 eV on average, and was up to about 1 eV too narrow in ionic ones."}, "notes": ["Coordinates of k are in the reciprocal axes of the conventional cell."], "values": {"band_gap_eV": 2.96, "gap_type": "indirect", "valence_top_at": "zone-boundary point k = (0.5, 0, 0)", "conduction_bottom_at": "zone-boundary point k = (0, 0, 0.5)", "least_direct_gap_eV": 2.99, "least_direct_gap_at": "zone-boundary point k = (0, 0, 0.5)", "band_gap_with_spin_orbit_eV": 2.96}, "structure": {"cell": {"a": 6.319, "b": 6.742, "c": 10.869, "alpha": 74.98, "beta": 77.78, "gamma": 77.07}, "sites": [["Na", "2i", 0.2432, 0.0985, 0.4498], ["C", "2i", 0.2557, 0.35, 0.9231], ["C", "2i", 0.3006, 0.7751, 0.0858], ["C", "2i", 0.3329, 0.2779, 0.038], ["C", "2i", 0.404, 0.3618, 0.803], ["C", "2i", 0.4385, 0.7835, 0.9669], ["O", "2i", 0.0325, 0.9239, 0.3659], ["O", "2i", 0.0913, 0.4006, 0.3214], ["O", "2i", 0.1402, 0.8794, 0.863], ["O", "2i", 0.3373, 0.4336, 0.6953], ["O", "2i", 0.4747, 0.7681, 0.5003], ["O", "2i", 0.4645, 0.8866, 0.747], ["N", "2i", 0.3444, 0.854, 0.8526], ["N", "2i", 0.374, 0.7069, 0.197], ["H", "2i", 0.0373, -0.0054, 0.7076], ["H", "2i", 0.0621, 0.5313, 0.6822], ["H", "2i", 0.0818, 0.4039, 0.9198], ["H", "2i", 0.1248, 0.8295, 0.089], ["H", "2i", 0.1539, 0.828, 0.3286], ["H", "2i", 0.1758, 0.5123, 0.2988], ["H", "2i", 0.2251, 0.2723, 0.1305], ["H", "2i", 0.4272, 0.6588, 0.5724], ["H", "2i", 0.466, 0.3017, 0.5717]], "relaxed_in": "r²SCAN+rVV10", "starting_structure": "a measured one from the Crystallography Open Database"}, "ground_state": {"method": "r²SCAN+rVV10", "program": "dft", "energy_above_hull_meV_per_atom": 273, "band_gap_eV": 2.23, "magnetic_order": "none"}, "notes_on_the_results": {"notes": ["Spin–orbit coupling doesn't change the gap in r²SCAN on this structure, and so is taken not to change HSE06's.", "The remaining notes are on the crystal's structure and ground state.", "Its volume ends 6% smaller than in the measured structure from which it began. The calculation leaves out thermal and zero-point expansion."]}, "run_times": {"this_property": ["HSE06 single point with band energies (46 atoms, 24 k-points, bands at 4 k-points): 28 s on 32 vCPUs (AMD EPYC).", "r²SCAN single point, 2 runs (46 atoms): 9 s (24 k-points) and 17 s (108 k-points) on 16 vCPUs (AMD EPYC).", "r²SCAN single point with band energies, 2 runs (46 atoms, 24 k-points): 11 s (bands at 45 k-points) and 16 s (bands at 108 k-points) on 16 vCPUs (AMD EPYC).", "r²SCAN+SOC single point with band energies (46 atoms, 24 k-points, with a search for the band edges over many further k-points): 27 s on 16 vCPUs (AMD EPYC).", "Together these used 36 vCPU-minutes.", "Of these, the runs added for a study of the band edges with spin–orbit coupling (methods run: r²SCAN, r²SCAN+SOC) used 21 vCPU-minutes.", "A calculation may also rest on runs that weren't added for it."]}}